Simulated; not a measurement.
{"formula": "CaIr2Si", "space_group": "I4_1/amd", "property": "magnetic moments under pressure", "method": {"name": "r²SCAN, from cells of slightly less and more volume with the shape and atoms relaxed, at 0 K", "program": "dft", "known_error": "In our tests of r²SCAN on three strongly magnetic metals, the net moment's fall with pressure was within 12% of the measured one in two of them, but three times too small in YFe₂, and in 29 crystals whose d ln m/d ln V was 1 or more, another meta-GGA found no magnetic order in half, and typically differed by a factor of two in the rest."}, "notes": ["The values leave out spin–orbit coupling."], "caution": "The crystal's structure or ground state is in some doubt; see the notes after the results.", "values": {"log_moment_slope_with_log_volume": 1.81, "hydrostatic_bulk_modulus_GPa": 158}, "structure": {"origin_choice": 2, "cell": {"a": 4.161, "c": 33.366}, "sites": [["Ca", "8e", 0, 0.25, 0.0492], ["Ir", "4a", 0, 0.75, 0.125], ["Ir", "4b", 0, 0.25, 0.375], ["Ir", "8e", 0, 0.25, 0.2318], ["Si", "8e", 0, 0.25, 0.1615]], "relaxed_in": "r²SCAN", "starting_structure": "a calculated one, made by putting other elements into a structure from the Materials Project or the Crystallography Open Database and relaxing it with the learned potential PET-OMat"}, "ground_state": {"method": "r²SCAN", "program": "dft", "energy_above_hull_meV_per_atom": 12, "magnetic_order": "ferrimagnetic", "kind_of_order_is_decided_in_this_method": false}, "notes_on_the_results": {"notes": ["With 2% less and more volume (steps of 0.02 in ln V), and the shape and atoms relaxed, in the same magnetic order, the pressure changes by +3.29 and −3.01 GPa, which is a bulk modulus of 158 GPa. Each 1% of volume changes a by 0.38% and c by 0.24%.", "The integral of the spin density's size, which is 0.08 μB per atom, changes by −3.91% when squeezed and by +3.35% when stretched, so d ln m/d ln V is 1.81. The net moment changes by −0.004 and +0.003 μB per formula unit.", "The remaining notes are on the crystal's structure and ground state.", "The magnetic order is undecided, since the lowest states are too close to rank with confidence. DFT often gives a metal weak moments that the real one lacks, so this one's may not be real."]}, "run_times": {"this_property": ["r²SCAN relaxation in a fixed cell, 9 runs (32 atoms, 192 k-points, spin-polarised): from 1.9 min (3 steps) to 10 min (4 steps) on 16 vCPUs, summing to 53 min."]}}